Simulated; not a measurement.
{"formula": "Rb2CuPS4", "space_group": "Fddd", "property": "effective masses", "method": {"name": "r²SCAN+rVV10 without spin–orbit coupling or phonons, as the bare bands' conductivity masses, averaged over each edge's carriers at 300 K", "program": "The DFT code and BoltzTraP2 26.3.1", "known_error": "In our tests against HSE06 with spin–orbit coupling, r²SCAN's mean masses were 8% off for the electrons of 12 semiconductors and 13% off for the holes of nine, which were mostly too light."}, "notes": ["A carrier's mass is the harmonic mean over directions.", "The distance to the next band is the least at one k-point, among the states within 0.1 eV of the edge.", "Coordinates of k are in the reciprocal axes of the conventional cell.", "The remaining notes are on the crystal's structure and ground state.", "r²SCAN+rVV10 puts Cu's and Ag's filled d levels too high, so such a compound's gap is typically 0.6 to 1.1 eV too narrow, and can close."], "structure": {"origin_choice": 2, "cell": {"a": 5.747, "b": 12.62, "c": 23.183}, "sites": [["Rb", "16g", 0.125, 0.125, 0.302], ["Cu", "8a", 0.125, 0.125, 0.125], ["P", "8b", 0.125, 0.125, 0.625], ["S", "32h", 0.0877, 0.2819, 0.8249]], "relaxed_in": "r²SCAN+rVV10", "starting_structure": "a calculated one from the Alexandria database"}, "values": {"electron_mass_mₑ": 1.8, "electron_masses_by_direction_mₑ": {"along c": 1.1, "along b": 1.8, "along a": 5.0}, "electron_density_of_states_mass_mₑ": 2.3, "effective_density_of_conduction_states_at_300_K_per_cm3": 8.8e+19, "conduction_bottom_at": "Γ", "distance_to_the_next_conduction_band_eV": 0.18, "hole_mass_mₑ": 2.1, "hole_masses_by_direction_mₑ": {"along a": 1.4, "along c": 1.8, "along b": 6.0}, "hole_density_of_states_mass_mₑ": 3.2, "effective_density_of_valence_states_at_300_K_per_cm3": 1.4e+20, "valence_top_at": "near k = (0.58, 0, 0)", "distance_to_the_next_valence_band_eV": 0.07}, "ground_state": {"method": "r²SCAN+rVV10", "program": "dft", "energy_above_hull_meV_per_atom": 68, "magnetic_order": "none"}, "run_times": {"this_property": ["r²SCAN+rVV10 single point with band energies, 5 runs (16 atoms, 20 k-points): from 10 s (bands at 42 k-points) to 32 s (bands at 320 k-points) on 16 vCPUs, summing to 2.0 min.", "r²SCAN+rVV10 single point with band energies (16 atoms, 20 k-points, bands at 1 k-point): 12 s on 4 vCPUs (Intel Xeon).", "BoltzTraP2, band interpolation and Boltzmann transport (16 atoms, 6 bands, 483 irreducible k-points): 4 s on 4 vCPUs (AMD EPYC).", "Together these used 34 vCPU-minutes."]}}